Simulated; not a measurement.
{"material": "Cmcm HfSi₂(001) on P4/mmm NbRu(101)", "family": "joints between two conductors", "design": {"substrate": "NbRu", "film": "HfSi2", "fit": 1}, "method": "One abrupt interface between two stoichiometric slabs in vacuum, at 0 K, with the film strained to the substrate. Indices are on the axes of each space group's standard setting. Each crystal was relaxed beforehand in r²SCAN+rVV10 in VASP. The learned potential PET-MAD ranked its faces and endings, and with D3 chose the arrangement, and but for magnetic metals and some other magnets set the film's thinning and inner displacements and each slab's far face, which DFT holds as they are. r²SCAN+rVV10 in our DFT code (PAW, 480 eV, dipole correction) relaxed up to 6 Å on each side of the interface, and the same atoms of each slab alone, for up to three pairs of endings. The values are those of the pair with the highest work of separation less the cost of its two cuts, which is the potential's less what the bare slabs gain in DFT.", "check_against_measurements": {"summary": "The works were compared with published values for 30 pairs. The 6 pairs of solid elements, whose values rest on estimated surface energies, were 0.27 J/m² off (root mean square), but the 24 of a metal on a carbide, nitride or boride, mostly measured as liquid drops and then raised by 28% (the median by which the solid metals' calculated surface energies exceed their liquids' measured surface tensions), were 1.3 J/m² too high on average, and their differences hardly beat predicting none (1.15 against 1.26 J/m²). The work functions of 41 faces, nearly all of elements, were 0.31 eV off, and 0.11 eV too low on average. Works between other compounds, and the distance, are unchecked. About a fifth of the library was added after this comparison: most of its magnets, ordered alloys and semimetals, every crystal of over 24 atoms, and those with Pr, Nd or a noble gas.", "properties": {"work of separation": {"bar": "missed, with an error in a change of 1.18 J/m², against a bar of 0.45 and 1.44 for predicting no change", "least_change_taken_as_resolved": "1.45 J/m²"}, "contact potential": {"bar": "missed, with an error in a change of 0.41 eV, against a bar of 0.30 and 0.82 for predicting no change", "least_change_taken_as_resolved": "0.45 eV"}}}, "warnings": ["Nothing tests how far the two crystals would react in time, or whether this interface could be grown. Other faces, endings or oxygen contents can give very different values."], "substrate": {"formula": "NbRu", "space_group": "P4/mmm", "lattice_lengths_A": [3.039, 3.039, 3.399], "face": "(101)", "cells_in_the_ending": 1, "outer_planes_before_relaxing": "NbRu, NbRu at 2.3 Å", "on_the_relaxed_bare_face": "each element's outermost atom lies at a depth of 0.0 Å for Nb and 0.3 Å for Ru", "bare_work_function_eV": 4.46}, "film": {"formula": "HfSi2", "space_group": "Cmcm", "lattice_lengths_A": [3.649, 14.542, 3.638], "face": "(001)", "cells_in_the_ending": 1, "outer_planes_before_relaxing": "HfSi₂, HfSi₂ at 1.8 Å", "on_the_relaxed_bare_face": "each element's outermost atom lies at a depth of 0.0 Å for Si and 0.2 Å for Hf", "note": "The lattice lengths are the unstrained crystal's, and the bare levels the strained film's.", "bare_work_function_eV": 4.46}, "fit": "2 cells of HfSi₂(001) on 4 of NbRu(101), with [100] along [1-2-1], in 55.4 Å² and 90 atoms; the film is strained by +4.7% and −0.2% in the plane and −1.5% along its normal", "values": {"work_of_separation_J_per_m2": 3.99, "shortest_distance_across_A": 2.36, "contact_potential_eV": -0.0}, "standard_errors": {}, "definitions": {"work_of_separation_J_per_m2": "The energy to part the interface into two relaxed slabs, with the film still strained.", "shortest_distance_across_A": "The shortest distance between an atom of the substrate and one of the film.", "contact_potential_eV": "The film's work function less the substrate's, on the bare faces that join."}, "search": ["the learned potential PET-MAD, with D3's dispersion, relaxed 32 placings, and has a work of separation of 4.58 J/m² for this one", "NbRu ends, before relaxing and in one cell of its face, in NbRu, NbRu at 2.3 Å", "HfSi₂ ends, before relaxing and in one cell of its face, in HfSi₂, HfSi₂ at 1.8 Å"], "other_endings": [], "bonding": "shortest distance across 2.36 Å (Si–Ru, the film's atom first); contacts within 1.17 times their covalent radii and 0.7 Å of both atoms' shortest: Si–Ru 7.2 per nm² at 2.36–2.68 Å, Hf–Ru 1.8 per nm² at 2.57 Å, Si–Nb 14.4 per nm² at 2.59–2.96 Å, Hf–Nb 3.6 per nm² at 2.88–2.98 Å", "structure": {"cell_A": [[6.077, 4.559, 0.0], [-6.077, 4.559, 0.0], [0.0, 0.0, 38.4]], "symbols": "Nb Ru Nb Ru Nb Ru Nb Ru Nb Ru Nb Ru Nb Ru Nb Ru Nb Ru Nb Ru Nb Ru Nb Ru Nb Ru Nb Ru Nb Ru Nb Ru Nb Ru Nb Ru Nb Ru Nb Ru Nb Ru Nb Ru Nb Ru Nb Ru Hf Si Si Hf Si Si Hf Si Si Hf Si Si Hf Si Si Hf Si Si Hf Si Si Hf Si Si Hf Si Si Hf Si Si Hf Si Si Hf Si Si Hf Si Si Hf Si Si", "substrate_atoms": 48, "positions_from_the_learned_potential_A": [[3.04, 3.11, 7.0], [-1.51, 5.39, 7.23], [-3.04, 5.38, 9.3], [-1.52, 7.67, 9.21], [3.04, 3.04, 11.54], [-1.52, 5.32, 11.54], [-2.78, 5.2, 13.83], [-1.54, 7.67, 13.69], [3.07, 2.83, 15.97], [-1.47, 4.89, 16.2], [-2.91, 5.07, 18.31], [-1.49, 7.28, 17.93], [0.0, 3.11, 7.0], [-4.55, 5.39, 7.23], [0.0, 0.82, 9.3], [1.52, 3.11, 9.21], [-0.0, 3.04, 11.54], [-4.56, 5.32, 11.54], [-0.02, 0.66, 13.8], [1.53, 2.72, 13.83], [0.02, 2.82, 16.11], [-4.52, 5.03, 15.99], [-0.08, 0.38, 18.2], [1.57, 2.57, 18.15], [0.0, 7.66, 7.0], [1.53, 5.39, 7.23], [0.0, 5.38, 9.3], [1.52, 7.67, 9.21], [-0.0, 7.6, 11.54], [1.52, 5.32, 11.54], [0.04, 5.17, 13.86], [1.54, 7.69, 13.67], [0.04, 7.18, 15.86], [1.53, 4.98, 16.44], [0.1, 5.01, 18.72], [1.5, 7.4, 18.22], [-3.04, 3.11, 7.0], [4.56, 5.39, 7.23], [3.04, 5.38, 9.3], [-1.52, 3.11, 9.21], [-3.04, 3.04, 11.54], [4.56, 5.32, 11.54], [2.78, 5.22, 13.86], [-1.54, 2.77, 13.86], [-3.1, 2.71, 16.12], [4.54, 5.09, 16.03], [2.98, 5.0, 18.79], [-1.53, 2.71, 18.27], [-4.41, 5.02, 31.12], [-1.08, 0.9, 31.4], [1.41, 6.83, 31.09], [2.83, 5.08, 29.51], [5.76, 4.47, 29.42], [-3.06, 3.33, 29.47], [-4.4, 4.99, 27.63], [-1.33, 1.13, 27.65], [1.46, 6.75, 27.62], [2.8, 5.1, 25.86], [5.78, 4.44, 25.86], [-3.06, 3.34, 25.86], [-4.41, 4.99, 24.08], [-1.34, 1.14, 24.1], [1.44, 6.74, 24.06], [2.84, 5.08, 22.26], [5.71, 4.51, 22.32], [-3.09, 3.3, 22.32], [-4.52, 4.99, 20.66], [-1.17, 1.23, 20.37], [1.5, 6.73, 20.53], [-1.37, 7.3, 31.12], [1.95, 3.18, 31.4], [-1.63, 4.55, 31.09], [-0.21, 2.8, 29.51], [2.72, 2.19, 29.42], [-0.02, 5.61, 29.47], [-1.36, 7.27, 27.63], [1.71, 3.41, 27.65], [-1.58, 4.47, 27.62], [-0.24, 2.82, 25.86], [2.74, 2.16, 25.86], [-0.02, 5.62, 25.86], [-1.36, 7.27, 24.07], [1.74, 3.39, 24.07], [-1.6, 4.49, 24.08], [-0.22, 2.86, 22.33], [2.73, 2.17, 22.28], [0.01, 5.63, 22.22], [-1.36, 7.34, 20.53], [1.77, 3.27, 20.39], [-1.76, 4.22, 20.44]], "relaxed_positions_A": [[3.04, 3.11, 7.0], [-1.51, 5.39, 7.23], [-3.04, 5.38, 9.3], [-1.52, 7.67, 9.21], [3.04, 3.04, 11.54], [-1.52, 5.32, 11.54], [-2.78, 5.2, 13.85], [-1.52, 7.68, 13.65], [3.15, 2.75, 15.99], [-1.48, 4.81, 16.19], [-2.89, 4.99, 18.32], [-1.47, 7.21, 17.99], [0.0, 3.11, 7.0], [-4.55, 5.39, 7.23], [0.0, 0.82, 9.3], [1.52, 3.11, 9.21], [0.0, 3.04, 11.54], [-4.56, 5.32, 11.54], [0.0, 0.66, 13.82], [1.53, 2.8, 13.84], [0.02, 2.75, 16.15], [-4.54, 5.03, 16.0], [-0.09, 0.31, 18.2], [1.61, 2.47, 18.21], [0.0, 7.66, 7.0], [1.53, 5.39, 7.23], [0.0, 5.38, 9.3], [1.52, 7.67, 9.21], [0.0, 7.6, 11.54], [1.52, 5.32, 11.54], [0.01, 5.21, 13.86], [1.54, 7.67, 13.67], [0.05, 7.11, 15.86], [1.54, 4.85, 16.37], [0.11, 4.94, 18.63], [1.49, 7.37, 18.26], [-3.04, 3.11, 7.0], [4.56, 5.39, 7.23], [3.04, 5.38, 9.3], [-1.52, 3.11, 9.21], [-3.04, 3.04, 11.54], [4.56, 5.32, 11.54], [2.78, 5.25, 13.89], [-1.52, 2.79, 13.85], [-3.14, 2.66, 16.13], [4.55, 5.06, 16.03], [2.98, 4.92, 18.81], [-1.51, 2.66, 18.31], [-4.42, 4.92, 31.21], [-1.1, 0.8, 31.5], [1.4, 6.73, 31.19], [2.81, 4.98, 29.6], [5.75, 4.37, 29.51], [-3.07, 3.23, 29.56], [-4.41, 4.89, 27.72], [-1.34, 1.03, 27.74], [1.45, 6.65, 27.71], [2.78, 5.0, 25.95], [5.77, 4.34, 25.95], [-3.07, 3.23, 25.95], [-4.43, 4.91, 24.14], [-1.34, 1.02, 24.16], [1.44, 6.64, 24.12], [2.83, 4.98, 22.3], [5.69, 4.4, 22.36], [-3.1, 3.21, 22.35], [-4.54, 4.9, 20.69], [-1.16, 1.13, 20.41], [1.48, 6.61, 20.54], [-1.38, 7.2, 31.21], [1.94, 3.08, 31.5], [-1.64, 4.45, 31.19], [-0.22, 2.7, 29.6], [2.71, 2.09, 29.51], [-0.04, 5.51, 29.56], [-1.37, 7.17, 27.72], [1.7, 3.31, 27.74], [-1.59, 4.37, 27.71], [-0.26, 2.72, 25.95], [2.73, 2.06, 25.95], [-0.03, 5.51, 25.95], [-1.38, 7.18, 24.14], [1.74, 3.29, 24.15], [-1.61, 4.38, 24.14], [-0.24, 2.74, 22.4], [2.7, 2.08, 22.33], [-0.01, 5.51, 22.28], [-1.39, 7.21, 20.56], [1.7, 3.23, 20.44], [-1.71, 4.17, 20.5]], "largest_force_eV_per_A": 0.07}, "run_times": ["structure search with the learned potential PET-MAD and D3 (90 atoms): 111 s on 16 vCPUs (Intel Xeon).", "r²SCAN+rVV10 relaxation of a slab in our DFT code, 3 runs (42 to 90 atoms): 40 to 230 s each on 16 vCPUs (AMD EPYC, Intel Xeon).", "r²SCAN+rVV10 single point of a slab in our DFT code, 3 runs (42 to 90 atoms): 49 to 262 s each on 16 vCPUs (Intel Xeon)."]}